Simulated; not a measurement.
{"formula": "LaYInSn", "space_group": "Amm2", "property": "magnetic ground state among collinear orders", "method": {"name": "r²SCAN", "program": "dft", "known_error": "On metals with no moment on V to Ni or in an f shell in our tests, it told rightly whether a magnet has a net moment or is an antiferromagnet in 4 of 7, gave moments to 7 of 18 that have no magnetic order, and made weak magnets' moments several times too large. Its competing phases and elements may have used any of our builds. Put on one zero, their energies agreed within 0.13 meV per atom in nine of ten, but about one magnetic run in fifty ended in another state."}, "notes": ["The moments are spins alone, and a site's is that within a sphere whose radius is about 0.4 of its atom's shortest bond.", "The values with spin–orbit coupling rest on a further run, with no atom moved and the spins started along c. All the others leave it out."], "caution": "Some of these results are doubtful; see the notes after them.", "values": {"magnetic_order": "ferromagnetic", "kind_of_order_is_decided_in_this_method": false, "net_moment_μB_per_formula_unit": 0.58, "magnetisation_T": 0.056, "site_moments_μB": {"La": 0.1, "Y": 0.12}, "spin_polarisation_at_fermi_level_percent": -1, "with_spin_orbit": {"net_spin_moment_μB_per_formula_unit": 0.58}, "without_it_on_the_same_k_points": {"net_spin_moment_μB_per_formula_unit": 0.59}, "list_of_orders": [{"order": "parallel spins", "energy_meV_per_magnetic_atom": 0}, {"order": "no moments", "energy_meV_per_magnetic_atom": 9.7}]}, "structure": {"cell": {"a": 4.411, "b": 4.682, "c": 11.765}, "sites": [["La", "2a", 0, 0, 0], ["Y", "2b", 0.5, 0, 0.275], ["In", "2b", 0.5, 0, 0.5576], ["Sn", "2a", 0, 0, 0.7234]], "relaxed_in": "r²SCAN", "starting_structure": "a calculated one from the Alexandria database"}, "ground_state": {"method": "r²SCAN", "program": "dft", "energy_above_hull_meV_per_atom": 64}, "notes_on_the_results": {"notes": ["By their coarse meshes of k-points, the list's energies can be several meV off.", "The polarisation is averaged over about 0.1 eV, and is negative since it favours the minority spin.", "The magnetic order is undecided, since a rougher run with opposed spins, which are slight within the atomic spheres, ended near or below parallel spins and wasn't followed up. The values are for the lowest of the other states. DFT often gives a metal weak moments that the real one lacks, so this one's may not be real.", "No state is clearly lower than this one, of those found from six collinear starts. The list's distances and energies, per La or Y atom, are from rougher runs with fewer k-points, on the structure relaxed from parallel spins. With the two compared states relaxed and with the full k-points, the best other state lies 6.4 meV per La or Y atom higher. One rougher run, whose opposed spins are slight within the atomic spheres, ended 0.6 meV per La or Y atom above parallel spins, and isn't counted among the other states. So parallel spins may lead by less or not at all."]}}